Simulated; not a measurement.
{"formula": "In2Te3", "space_group": "I4_1md", "property": "point defect", "of": {"defect": "Te vacancy", "site_is_one_of": [["Te", "4a", 0, 0, 0.6119], ["Te", "8b", 0, 0.2385, 0.2251]]}, "method": {"name": "HSE06 supercell at one k-point, with the atoms held where r²SCAN+rVV10 left them after a search in PBEsol, and corrected for its size", "program": "VASP 6.6.1, with our DFT code for the band gap and the permittivities, and pydefect 0.10.1 for the correction", "known_error": "Seven anion vacancies' levels were 0.5 eV from measured ones on average."}, "notes": ["Charges from +2 to −2 were calculated, in a supercell of 50 atoms whose images lie 12.4 Å apart. There, at one mean-value k-point, away from Γ, VASP relaxed 15 defect structures with PBEsol, and then, with r²SCAN+rVV10, the best at each charge that the defect held. A relaxation stops, often at its first step in the second functional, once it is predicted to gain under 4 meV more in the first or 8 meV in the second, and that gain is counted. One that runs out of steps may have up to 50 meV left. The size correction (after Kumagai and Oba) uses a static permittivity of 8.1 to 9.8 by axis.", "Only the nearest neighbours are listed, so longer bonds may be left out.", "The remaining notes are on the crystal's structure and ground state.", "The gap in r²SCAN+rVV10 is typically 20 to 30% too narrow, by our tests.", "With spin–orbit coupling a gap in r²SCAN+rVV10 is usually too narrow, so it needn't be nearer the real one than the gap without."], "caution": "Some of these results are doubtful; see the notes after them.", "structure": {"cell": {"a": 8.071, "c": 12.424}, "sites": [["In", "8b", 0, 0.2342, 0], ["Te", "4a", 0, 0, 0.6119], ["Te", "8b", 0, 0.2385, 0.2251]], "relaxed_in": "r²SCAN+rVV10", "starting_structure": "a calculated one from the Alexandria database"}, "values": {"host_band_gap_eV": 1.92, "stable_charges": [2, 0, -2], "further_charges_may_be_stable": true, "transition_levels": [{"charges": "+2/0", "above_valence_band_eV": 0.37, "below_conduction_band_eV": 1.54}, {"charges": "0/-2", "above_valence_band_eV": 1.42, "below_conduction_band_eV": 0.5}]}, "ground_state": {"method": "r²SCAN+rVV10", "program": "our DFT code", "energy_above_hull_meV_per_atom": 39, "magnetic_order": "none"}, "notes_on_the_results": {"notes": ["VASP then ran HSE06 on five of the defect's structures and on the perfect cell, with the atoms held. Those are the states that were stable in r²SCAN or might become so, and the hybrid hasn't tested any other charge. The valence-band top is the perfect cell's highest level, moved by r²SCAN's step from its k-point to the true top, and the gap of 1.9 eV is HSE06's by our DFT code. These values leave out spin–orbit coupling, which narrows the ground state's gap by 0.21 eV.", "As the Fermi level rises through the gap, the defect's charge goes from +2 to 0, then −2. (+2/0) lies 0.37 eV above the valence-band top and 1.54 eV below the conduction-band bottom. It takes more than one electron at once (negative U), and there the charge +1 lies 0.61 eV higher. (0/−2) lies 1.42 eV above the valence-band top and 0.50 eV below the conduction-band bottom. It takes more than one electron at once, but there the charge −1 lies 0.03 eV higher, so near that a negative U isn't shown.", "Counting from the valence-band top, the study from r²SCAN+rVV10's energies, in the same gap, has (+2/0) at 0.23 eV; (0/−1) at 1.24 eV; (−1/−2) at 1.33 eV.", "At a charge of +2, one In atom nearby moves 1.4 Å away from the site, and then has 4 Te at 2.72 to 3.07 Å, while one other In atom moves 1.3 Å away from the site. At a charge of 0, its 3 nearest In (at first 2.80 to 2.85 Å away) move by up to 0.7 Å outwards and 0.6 Å inwards. At a charge of −2, its 3 nearest In (at first 2.80 to 2.85 Å away) move by 0.3 to 0.7 Å inwards.", "At a charge of 0 at least one starting structure didn't settle, or rearranged the whole cell, and is left out. It didn't settle on every site, so a lower one may have been missed.", "The remaining notes are on the crystal's structure and ground state.", "The crystal lies 39 meV per atom above another structure of this formula, one from our own calculations in space group Cc."]}, "run_times": {"this_property": ["Our DFT code, r²SCAN single point, 2 runs (10 atoms): 11 s (3×3×3 k-mesh) and 19 s (5×5×5 k-mesh) on 4 vCPUs (AMD EPYC).", "Our DFT code, r²SCAN single point with band energies, 2 runs (10 atoms, 3×3×3 k-mesh): 14 s (bands at 8 k-points) and 30 s (bands at 37 k-points) on 4 vCPUs (AMD EPYC).", "Our DFT code, HSE06 single point with band energies (10 atoms, 3×3×3 k-mesh, bands at 1 k-point): 50 s on 16 vCPUs (AMD EPYC).", "Our DFT code, r²SCAN single point with band energies (10 atoms, 75 k-points, bands at 4 k-points): 13 s on 4 vCPUs (AMD EPYC).", "Our DFT code, r²SCAN DFPT Γ-point phonons, permittivity and Born charges with their ground state (10 atoms, 75 k-points, further k-points of its own for the field's response): 72 s on 16 vCPUs (AMD EPYC).", "pydefect, finite-size charge corrections, 19 runs: 2 to 4 s each on 4 vCPUs, summing to 42 s.", "Its runs, timed or not, include those on the perfect crystal, and the semilocal search for the defect's structures."]}}